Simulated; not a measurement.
{"formula": "C10H16Cl3N5Os", "space_group": "C2/c", "property": "relaxed structure and formation energy", "method": {"name": "r²SCAN+rVV10", "program": "dft", "known_error": "On molecular and organic crystals with hydrogen in our tests, none with a Hubbard U, it put 14 formation energies 0.1 eV per atom below their measured enthalpies, and made volumes 5% too small, on average. Its competing phases and elements may have used any of our builds. Put on one zero, their energies agreed within 0.13 meV per atom in nine of ten, but about one magnetic run in fifty ended in another state."}, "notes": ["The values with spin–orbit coupling rest on a further run, with no atom moved. All the others leave it out.", "The hull is built from a list of measured and predicted phases of these elements, in the same method. Most of those were relaxed by a learned potential and then loosely by DFT, which in a few left the potential's cell as it was.", "In our tests the cohesive energies of 22 transition metals missed by 0.4 eV per atom on average, and a compound carries its elements' errors in proportion.", "The formation energy leaves out zero-point energy, which matters with so much hydrogen, and in our tests those of compounds rich in N–H bonds lay 0.06 to 0.19 eV per atom below their measured enthalpies.", "The cohesive energy is relative to free atoms, and not to free molecules.", "An organic compound can lie far above the hull and still keep, since its bonds change only over high barriers.", "The groups are judged by their atoms' distances, and leave out bonds to metals.", "A label such as C1 counts that element's sites, in the structure's order.", "The formation energy is relative to hcp Os, graphite, N₂ molecules, H₂ molecules and Cl₂ molecules.", "Our list of phases has no other structure of this formula, so none was compared.", "In a crystal of molecules, the gap in r²SCAN+rVV10 was typically 35 to 45% narrower than by G₀W₀ in our tests."], "values": {"formation_energy_eV_per_atom": -0.166, "energy_above_hull_meV_per_atom": 255, "cohesive_energy_eV_per_atom": 4.48, "band_gap_eV": 2.09, "gap_is_direct": false, "least_direct_gap_eV": 2.12, "density_g_per_cm3": 2.27, "volume_Å3_per_atom": 10.5, "magnetic_order": "none", "formation_energy_with_spin_orbit_eV_per_atom": -0.166, "band_gap_with_spin_orbit_eV": 2.02, "least_direct_gap_with_spin_orbit_eV": 2.02, "covalent_groups_of_non_metals_per_formula_unit": {"C5H8N2": 2}, "dimensions_of_bonding": 0, "is_polar": false, "nearest_neighbours_Å": {"N–H": 1.01, "C–H": 1.08, "C–N": 1.34, "Os–N": 1.64, "Os–Cl": 2.37}, "neighbours": {"Os": "3 N (1 at 1.64 and 2 at 2.08 Å) and 3 Cl (2 at 2.37 and 1 at 2.53 Å) [OsN₃Cl₃ octahedron, uneven bonds, angles 84 to 96°]", "C1": "1 H at 1.08 Å and 2 C at 1.39 and 1.40 Å (C–C–C 107°)", "C2 and C3": "3 H at 1.09 Å and 1 C at 1.48 Å", "C4 and C5": "1 N at 1.34 to 1.35 Å and 2 C at 1.39 to 1.48 Å", "N1": "1 Os at 1.64 Å", "N2": "1 C at 1.35 Å, 1 N at 1.36 Å (C–N–N 107°) and 1 Os at 2.08 Å", "N3": "1 H at 1.01 Å, 1 C at 1.34 Å and 1 N at 1.36 Å (C–N–N 111°)", "H1, H2, H3, H5, H6, H7 and H8": "1 C at 1.08 to 1.09 Å", "H4": "1 N at 1.01 Å, facing 1 Cl at 2.59 Å (N–H···Cl 112°)", "Cl1 and Cl2": "1 Os at 2.37 to 2.53 Å"}, "lowest_mixture_of_other_formulas": [{"formula": "NH4Cl", "space_group": "P-43m", "share_of_atoms": 0.514, "formation_energy_eV_per_atom": -0.706, "structure_is_from": "the Materials Project"}, {"formula": "C", "share_of_atoms": 0.271}, {"formula": "NH3", "space_group": "P2_13", "share_of_atoms": 0.114, "formation_energy_eV_per_atom": -0.365, "structure_is_from": "the Materials Project"}, {"formula": "C3H6N6", "space_group": "P2_1/c", "share_of_atoms": 0.071, "formation_energy_eV_per_atom": -0.23}, {"formula": "Os", "share_of_atoms": 0.029}], "energy_above_that_mixture_meV_per_atom": 255}, "structure": {"cell": {"a": 10.058, "b": 14.568, "c": 10.033, "beta": 91.77}, "sites": [["Os", "4e", 0, 0.158, 0.25], ["C", "8f", 0.118, 0.3447, 0.5489], ["C", "8f", 0.1372, 0.4798, 0.3799], ["C", "8f", 0.1848, 0.2322, 0.7382], ["C", "8f", 0.1827, 0.4165, 0.4874], ["C", "8f", 0.2066, 0.3096, 0.6461], ["N", "4e", 0, 0.2704, 0.25], ["N", "8f", 0.1792, 0.1423, 0.3569], ["N", "8f", 0.1953, 0.0789, 0.4549], ["H", "8f", 0.0194, 0.3192, 0.5251], ["H", "8f", 0.0339, 0.4648, 0.353], ["H", "8f", 0.1048, 0.1887, 0.699], ["H", "8f", 0.1228, 0.0319, 0.4702], ["H", "8f", 0.1454, 0.4487, 0.9114], ["H", "8f", 0.1585, 0.2567, 0.8368], ["H", "8f", 0.1979, 0.4726, 0.2918], ["H", "8f", 0.2259, 0.3096, 0.2476], ["Cl", "4e", 0, 0.9841, 0.25], ["Cl", "8f", 0.1089, 0.1407, 0.0458]], "relaxed_in": "r²SCAN+rVV10", "before_relaxation": {"source": "a measured one from the Crystallography Open Database", "space_group": "C2/c", "cell": {"a": 10.466, "b": 14.595, "c": 10.063, "beta": 92.79}, "sites": [["Os", "4e", 0, 0.1554, 0.25], ["C", "8f", 0.1271, 0.3481, 0.5529], ["C", "8f", 0.1484, 0.4779, 0.3745], ["C", "8f", 0.1904, 0.2392, 0.7475], ["C", "8f", 0.1905, 0.4158, 0.4869], ["C", "8f", 0.2128, 0.3134, 0.6507], ["N", "4e", 0, 0.268, 0.25], ["N", "8f", 0.1757, 0.1416, 0.3559], ["N", "8f", 0.1916, 0.0803, 0.457], ["H", "8f", 0.0413, 0.3288, 0.535], ["H", "8f", 0.0602, 0.463, 0.3448], ["H", "8f", 0.1197, 0.2004, 0.7135], ["H", "8f", 0.1317, 0.0427, 0.4821], ["H", "8f", 0.1525, 0.4583, 0.9048], ["H", "8f", 0.1688, 0.2661, 0.8327], ["H", "8f", 0.2047, 0.4697, 0.3005], ["H", "8f", 0.232, 0.2979, 0.2398], ["Cl", "4e", 0, 0.9836, 0.25], ["Cl", "8f", 0.0991, 0.1397, 0.0454]]}}, "measured": ["Measured at 173 K: a = 10.466 Å, b = 14.595 Å, c = 10.063 Å and β = 92.79° (Ni et al., Chemical Science, 2012; COD 1515230). The relaxed volume is 4.3% smaller. In the measured cell, the relaxed fractional coordinates put every atom but H within 0.15 Å of its measured place, and every H within 0.30 Å. A measured place of H is often rough, above all where it was found with X-rays, which hardly see H and put it too near the atom that it is bonded to."], "notes_on_the_results": {"notes": ["DFT reaches this structure both by itself and after a learned potential has taken the relaxation's first steps. No distortion of lower symmetry was looked for, except any that an order of spins or orbitals brings, so the crystal may be unstable against one.", "The strongest bonds, judged by their lengths, form separate OsC₁₀N₅H₁₆Cl₃ groups, and the shortest contact between those is H–H at 2.16 Å. Between atoms other than H it is C–N at 3.37 Å.", "No moments survive from a start with parallel spins.", "The band gap is indirect, from a point near k = (0.42, 0.17, 0.25) to the zone-boundary point k = (0, 1, 0). The least direct gap lies at a point near k = (0.3, 0.14, 0.09). Here k is in the reciprocal axes of the conventional cell."]}, "run_times": {"relaxation_and_ground_state": ["The learned potential PET-MAD, first guess at the structure, which DFT may not use (70 atoms): 44 s on 4 vCPUs (AMD EPYC).", "r²SCAN+rVV10 single point, 3 runs (70 atoms): from 9 s (8 k-points) to 27 s (18 k-points, spin-polarised) on 16 vCPUs (Intel Xeon), summing to 62 s.", "r²SCAN+rVV10 relaxation, 4 runs (70 atoms): from 10 s (8 k-points, 6 steps) to 30 s (18 k-points, 15 steps) on 16 vCPUs (AMD EPYC), summing to 73 s.", "r²SCAN+rVV10 single point with band energies, 2 runs (70 atoms, 18 k-points): 41 s (bands at 26 k-points) and 54 s (bands at 35 k-points) on 16 vCPUs (Intel Xeon).", "r²SCAN+rVV10+SOC single point with band energies (70 atoms, 8 k-points, bands at 12 k-points): 38 s on 16 vCPUs (Intel Xeon).", "Together these used 74 vCPU-minutes."]}}